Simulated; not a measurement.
{"formula": "Ba2BiSbO6", "space_group": "R-3", "property": "Raman spectrum", "method": {"name": "harmonic modes at Γ, from force constants, Born charges and Raman tensors by perturbation theory in r²SCAN, with Placzek's formula for a powder's areas at 532 nm and 300 K, off resonance", "program": "The DFT code, with our own scripts for the modes, their symmetries and their areas", "known_error": "In our tests on 40 insulators, half of 110 measured Raman lines were met within 1.4%, and nine in ten within 7%; the line of largest area was the one that is measured strongest in 8 of 10 crystals (whose spectra we took from memory), and no efficiency was set against a measured one."}, "notes": ["Strongest means of largest area. Widths aren't calculated, and a narrow line may stand taller.", "Only a few kinds of bond are examined in naming a mode's motion, so it may also stretch others.", "The vibrations are calculated without spin–orbit coupling, which can shift them with such heavy atoms.", "The remaining notes are on the crystal's structure and ground state.", "With spin–orbit coupling a gap in r²SCAN is usually too narrow, so it needn't be nearer the real one than the gap without."], "values": {"lines_allowed_by_symmetry": 8, "strongest_line_cm-1": 685, "strongest_line_percent_of_area": 66, "strongest_line_efficiency_1e-9_per_cm_per_sr": 1100, "total_efficiency_1e-9_per_cm_per_sr": 1700, "lines": [{"frequency_cm-1": 25, "symmetry": "Eg", "area_percent_of_strongest": null, "kinetic_energy_and_motion": "O 92%; turns SbO₆ groups"}, {"frequency_cm-1": 93, "symmetry": "Ag", "area_percent_of_strongest": 1, "kinetic_energy_and_motion": "Ba 99%"}, {"frequency_cm-1": 112, "symmetry": "Eg", "area_percent_of_strongest": 9, "kinetic_energy_and_motion": "Ba 92%"}, {"frequency_cm-1": 150, "symmetry": "Ag", "area_percent_of_strongest": 4, "kinetic_energy_and_motion": "O 100%; turns SbO₆ groups"}, {"frequency_cm-1": 329, "symmetry": "Ag", "area_percent_of_strongest": 4, "kinetic_energy_and_motion": "O 99%; bends SbO₆ groups"}, {"frequency_cm-1": 349, "symmetry": "Eg", "area_percent_of_strongest": 16, "kinetic_energy_and_motion": "O 100%; bends SbO₆ groups"}, {"frequency_cm-1": 526, "symmetry": "Eg", "area_percent_of_strongest": 17, "kinetic_energy_and_motion": "O 100%; stretches Sb–O antisymmetrically"}, {"frequency_cm-1": 685, "symmetry": "Ag", "area_percent_of_strongest": 100, "kinetic_energy_and_motion": "O 100%; stretches Sb–O symmetrically"}], "optical_modes_by_where_symmetry_allows_them": {"Raman": "4Ag + 4Eg", "infrared": "5Au + 5Eu"}, "mean_electronic_permittivity": 4.9}, "structure": {"cell": {"a": 6.08, "c": 14.73}, "sites": [["Ba", "6c", 0, 0, 0.251], ["Bi", "3a", 0, 0, 0], ["Sb", "3b", 0, 0, 0.5], ["O", "18f", 0.027, 0.4679, 0.2448]], "relaxed_in": "r²SCAN", "starting_structure": "a measured one from the Crystallography Open Database"}, "ground_state": {"method": "r²SCAN", "program": "dft", "energy_above_hull_meV_per_atom": 0, "magnetic_order": "none"}, "notes_on_the_results": {"notes": ["Its lines under 50 cm⁻¹ aren't counted among the strongest, in the shares or in the efficiencies. They lie close to the laser's own line, and their areas go nearly as the inverse square of an unsure frequency. As calculated, and in percent of the strongest line above 50 cm⁻¹, the area is 131 at 25 cm⁻¹.", "In the vibration at 685 cm⁻¹, with the largest move of an atom taken as 0.1 Å, the first-order changes of length include +0.10 Å for Sb–O (2.00 Å long) and −0.10 Å for Bi–O (2.32 Å long).", "A separate calculation of its harmonic spectrum, by frozen waves, found no imaginary mode at its own wavevectors.", "The remaining notes are on the crystal's structure and ground state.", "Without spin–orbit coupling, a wide gap in r²SCAN of an oxide of Bi is typically within about 10% of the measured edge of absorption."]}, "run_times": {"this_property": ["r²SCAN DFPT Γ-point phonons, permittivity and Born charges with their ground state (10 atoms, 4×4×4 k-mesh, further k-points of its own for the field's response): 26 s on 16 vCPUs (AMD EPYC).", "r²SCAN DFPT Raman tensors and χ⁽²⁾ with their ground state (10 atoms, 3×3×3 k-mesh, 4×4×4 k-mesh for the density and further k-points of its own for the field's response): 3.1 min on 16 vCPUs (Intel Xeon).", "Together these used 57 vCPU-minutes."]}}